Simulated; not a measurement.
{"material": "Rh₂Sn on diamond(001)", "family": "contacts to diamond", "design": {"semiconductor": "diamond", "face": "(001)", "contact": "Rh2Sn", "termination": null}, "name": "Rh₂Sn on diamond(001)", "semiconductor": "diamond", "semiconductor_face": "(001)", "contact": "Rh2Sn", "contact_structure": "relaxed from COD 1522864", "contact_space_group": "Pnma", "spin": "none, so any magnetic order is left out", "terminating_element": null, "segregated_element": null, "method": "Periodic cells of alternating semiconductor and contact, each with two interfaces and its own orientation of the contact, which takes the strain. The learned potential PET-MAD chose each cell's endings and arrangement. Our DFT code then relaxed all but the semiconductor's middle in r²SCAN (PAW, 480 eV). A barrier joins r²SCAN's Fermi level to the bulk's HSE06 band edges through the electrostatic potential in that middle, with spin–orbit coupling in the valence edge. It and the interface energy are means of the cell's two interfaces. The interface energy is against the bulk semiconductor and the strained contact, whose strain energy is the learned potential's, at the chemical potentials given, which are in the middle of any range that is left free, and against the pure element for any added atoms. That with no reservoir has each cell at the potentials that favour it least, of those that the two crystals allow. A relaxation has settled once its forces are under 0.12 eV/Å and the next step promises under 0.03 eV, or once they are under 0.35 eV/Å and two steps have gained under 0.03 eV.", "check_against_measurements": {"summary": "This method failed its comparison with measurements on such contacts. Against published hole barriers of 38 contacts on bare or terminated diamond, it was 0.62 eV off (root mean square), and 0.31 eV too high on average. The difference between two contacts or terminations was 0.66 eV off, which ties with the 0.67 eV of predicting none. Compounds and interface energies are unchecked. That comparison came before terminated faces were made to keep their order, and a rerun of most of those cases was no better. The calculated gap is 5.30 eV, against a measured 5.47 (as quoted by Baumann and Nemanich, Journal of Applied Physics 83, 2072, 1998). So these values are this method's, and aren't known to be a real contact's.", "properties": {}}, "notes": ["with one cell, the barrier is that of the arrangement found, and another search could give a different one", "every interface is clean and at 0 K; the search lets the outer 3 to 4 Å of each crystal mix, which for a reactive metal can take up most or all of the contact, as that may be only 11 Å thick", "the search is short and can miss the lowest arrangement, and the barriers have no image lowering or band bending", "the k-mesh is shifted to leave out the zone's centre, so states at a band's very edge aren't sampled; a negative barrier means that the Fermi level lies in the band, and its size is rough", "VASP supplied the band edges' small steps from the k-mesh to the true extrema, and the spin–orbit shift"], "electron_barrier_eV": 4.41, "hole_barrier_eV": 0.89, "hse06_band_gap_eV": 5.3, "interface_energy_J_per_m2": 4.09, "interface_energy_with_no_reservoir_J_per_m2": 4.29, "values_are": "means over the cells", "cells_without_a_result": 0, "barrier_standard_error_eV": 0.14, "barrier_standard_error_is": "from the 0.14 eV by which such a contact's cells usually scatter", "chemical_potentials_against_the_elements_eV": {"C": 0.0, "Rh": -0.31, "Sn": -0.62}, "cells": [{"contact_face": "(011)", "contact_strains_percent": [6.8, -5.8], "area_angstrom2": 50.7, "formula": "C156Rh28Sn12", "electron_barrier_eV": 4.41, "hole_barrier_eV": 0.89, "interface_energy_J_per_m2": 4.09, "rough_electron_barriers_at_the_semiconductors_upper_and_lower_faces_from_the_field_in_its_middle_eV": [4.31, 4.51], "k_mesh": [6, 4, 1], "largest_force_eV_per_angstrom": 0.256, "relaxation_settled": true, "thickest_mixed_layer_angstrom": 0.0, "contact_atoms": 40, "contact_atoms_over_3.6_angstrom_from_the_semiconductors": 22, "structure_from_the_learned_potential": {"lattice_angstrom": [[2.518, 5.035, 0.0], [-7.553, 5.035, 0.0], [-4.008, 1.039, 30.598]], "species": ["Rh", "Rh", "Sn", "Sn", "Sn", "Sn", "Rh", "Rh", "Rh", "Rh", "Rh", "Rh", "C", "C", "C", "C", "C", "C", "C", "C", "C", "C", "C", "C", "C", "C", "C", "C", "C", "C", "C", "C", "C", "C", "C", "C", "C", "C", "C", "C", "C", "C", "C", "C", "C", "C", "C", "C", "C", "C", "C", "C", "C", "C", "C", "C", "C", "C", "C", "C", "C", "C", "C", "C", "C", "C", "C", "C", "C", "C", "C", "C", "C", "C", "C", "C", "C", "C", "C", "C", "C", "C", "C", "C", "C", "C", "C", "C", "C", "C", "C", "C", "C", "C", "C", "C", "C", "C", "C", "C", "C", "C", "C", "C", "C", "C", "C", "C", "C", "C", "C", "C", "C", "C", "C", "C", "C", "C", "C", "C", "C", "C", "C", "C", "C", "C", "C", "C", "C", "C", "C", "C", "C", "C", "C", "C", "C", "C", "C", "C", "C", "C", "C", "C", "C", "C", "C", "C", "C", "C", "C", "C", "C", "C", "C", "C", "C", "C", "C", "C", "C", "C", "C", "C", "C", "C", "C", "C", "Rh", "Rh", "Rh", "Rh", "Rh", "Rh", "Sn", "Sn", "Sn", "Sn", "Rh", "Rh", "Rh", "Rh", "Rh", "Rh", "Rh", "Rh", "Sn", "Sn", "Sn", "Sn", "Rh", "Rh", "Rh", "Rh", "Rh", "Rh"], "cartesian_positions_angstrom": [[-0.723, 5.374, -13.076], [-4.879, 7.258, -13.038], [-5.871, 4.82, -12.901], [-2.135, 2.713, -12.874], [1.022, 3.906, -11.806], [-2.66, 6.475, -11.68], [-3.938, 3.754, -10.833], [-1.304, 3.883, -10.744], [-4.279, 8.77, -10.682], [-0.01, 1.391, -10.541], [-0.225, 6.321, -10.448], [-4.917, 6.133, -10.431], [-1.294, 1.275, -8.973], [-6.27, 6.287, -8.944], [-3.417, 6.298, -8.834], [-1.642, 6.294, -8.839], [-3.376, 3.767, -8.828], [-1.76, 3.77, -8.806], [1.862, 3.766, -8.811], [-4.175, 8.813, -8.714], [1.321, 5.044, -8.121], [-6.21, 7.541, -8.091], [-1.327, 2.503, -8.06], [-6.314, 5.065, -8.017], [-1.362, 5.033, -8.014], [-3.7, 5.036, -8.008], [-1.28, 7.548, -8.008], [-3.742, 7.546, -7.978], [0.0, 5.016, -7.208], [0.007, 2.543, -7.196], [-5.019, 5.038, -7.158], [-2.539, 2.456, -7.099], [-0.0, 0.054, -7.097], [-2.51, 7.614, -7.084], [-5.01, 7.49, -7.089], [-2.527, 5.038, -7.034], [0.0, 3.776, -6.29], [-0.002, 1.282, -6.249], [-5.028, 8.814, -6.228], [-0.007, 6.265, -6.243], [-5.023, 6.275, -6.219], [-5.029, 3.807, -6.222], [-2.51, 6.306, -6.198], [-2.534, 3.758, -6.204], [-1.261, 1.258, -5.352], [1.255, 3.774, -5.369], [-3.773, 8.827, -5.338], [-1.255, 3.763, -5.36], [-1.254, 6.286, -5.329], [-6.295, 6.305, -5.35], [-3.768, 6.295, -5.322], [-3.784, 3.773, -5.326], [1.26, 5.03, -4.463], [1.259, 2.522, -4.458], [-1.26, 2.516, -4.455], [-1.256, 5.024, -4.453], [-6.299, 5.05, -4.454], [-3.78, 7.559, -4.446], [-3.774, 2.515, -4.441], [-3.774, 5.031, -4.44], [-5.036, 7.553, -3.561], [-7.553, 5.036, -3.561], [-2.518, 5.036, -3.561], [-2.518, 7.553, -3.561], [-5.036, 5.036, -3.561], [0.0, 2.518, -3.561], [0.0, 5.036, -3.561], [-2.518, 2.518, -3.561], [-5.036, 8.812, -2.67], [0.0, 1.259, -2.67], [-2.518, 6.294, -2.67], [-5.036, 3.777, -2.67], [-5.036, 6.294, -2.67], [0.0, 3.777, -2.67], [0.0, 6.294, -2.67], [-2.518, 3.777, -2.67], [-3.777, 6.294, -1.78], [-3.777, 8.812, -1.78], [-1.259, 3.777, -1.78], [-1.259, 6.294, -1.78], [-3.777, 3.777, -1.78], [-6.294, 6.294, -1.78], [1.259, 3.777, -1.78], [-1.259, 1.259, -1.78], [-3.777, 7.553, -0.89], [-6.294, 5.036, -0.89], [-1.259, 5.036, -0.89], [-3.777, 2.518, -0.89], [-3.777, 5.036, -0.89], [-6.294, 7.553, -0.89], [1.259, 5.036, -0.89], [-1.259, 2.518, -0.89], [-2.518, 5.036, 0.0], [-2.518, 7.553, 0.0], [0.0, 2.518, 0.0], [0.0, 5.036, 0.0], [-2.518, 2.518, 0.0], [-5.036, 5.036, 0.0], [-5.036, 7.553, 0.0], [-7.553, 5.036, 0.0], [-2.518, 6.294, 0.89], [-5.036, 3.777, 0.89], [0.0, 3.777, 0.89], [0.0, 6.294, 0.89], [-2.518, 3.777, 0.89], [-5.036, 6.294, 0.89], [-5.036, 8.812, 0.89], [0.0, 1.259, 0.89], [-1.259, 3.777, 1.78], [-1.259, 6.294, 1.78], [-6.294, 6.294, 1.78], [1.259, 3.777, 1.78], [-1.259, 1.259, 1.78], [-3.777, 3.777, 1.78], [-3.777, 6.294, 1.78], [-3.777, 8.812, 1.78], [-1.259, 5.036, 2.67], [-1.259, 7.553, 2.67], [-6.294, 7.553, 2.67], [1.259, 5.036, 2.67], [-1.259, 2.518, 2.67], [-3.777, 5.036, 2.67], [-3.777, 7.553, 2.67], [-6.294, 5.036, 2.67], [0.0, 2.518, 3.561], [0.0, 5.036, 3.561], [-5.036, 5.036, 3.561], [-5.036, 7.553, 3.561], [-7.553, 5.036, 3.561], [-2.518, 2.518, 3.561], [-2.518, 5.036, 3.561], [-2.518, 7.553, 3.561], [-0.006, 3.774, 4.442], [-0.002, 1.259, 4.444], [-0.001, 6.298, 4.44], [-2.524, 3.778, 4.449], [-2.525, 6.294, 4.444], [-5.027, 8.81, 4.46], [-5.041, 3.779, 4.459], [-5.038, 6.291, 4.463], [-1.256, 1.256, 5.316], [-1.264, 3.788, 5.328], [-1.268, 6.294, 5.327], [1.263, 3.768, 5.33], [-3.791, 3.777, 5.336], [-3.771, 6.303, 5.343], [-6.305, 6.292, 5.355], [-3.776, 8.818, 5.375], [-1.254, 2.532, 6.187], [1.273, 5.035, 6.204], [-3.764, 5.035, 6.215], [-1.258, 5.055, 6.231], [-6.296, 7.532, 6.248], [-1.272, 7.528, 6.238], [-3.761, 7.587, 6.285], [-6.298, 5.032, 6.313], [-0.02, 2.6, 7.071], [-2.519, 4.95, 7.084], [-2.507, 2.481, 7.094], [0.017, 5.051, 7.111], [2.473, 5.052, 7.12], [-5.042, 7.512, 7.137], [-4.989, 5.087, 7.136], [-2.498, 7.549, 7.151], [0.231, 6.292, 7.897], [-2.558, 3.735, 7.921], [0.046, 3.788, 7.948], [-4.858, 6.304, 7.983], [-0.304, 1.327, 8.644], [-2.872, 6.214, 8.651], [-5.544, 8.809, 8.653], [-4.507, 3.816, 8.676], [-1.29, 3.774, 9.535], [-5.34, 6.219, 9.964], [-0.139, 6.265, 10.076], [-3.86, 8.632, 10.549], [-3.335, 4.703, 11.216], [0.608, 2.852, 11.316], [-0.476, 0.419, 11.296], [-2.108, 7.065, 11.494], [-1.995, 2.652, 12.382], [-4.648, 7.359, 12.704], [-0.449, 4.996, 12.554], [-5.596, 4.751, 12.762], [-2.981, 5.238, 13.759], [0.35, 2.157, 13.903], [1.882, 4.67, 13.884], [-1.686, 7.634, 13.977], [-5.131, 5.99, 15.059], [-1.141, 3.991, 15.054], [-2.151, 1.429, 15.109], [-3.839, 8.4, 15.194], [-3.772, 3.847, 16.341], [1.208, 3.601, 16.396], [-2.182, 6.208, 16.449], [0.198, 0.941, 16.608]]}, "structure_relaxed_in_r2scan": {"lattice_angstrom": [[2.518, 5.035, 0.0], [-7.553, 5.035, 0.0], [-3.961, 1.137, 30.605]], "species": ["Rh", "Rh", "Sn", "Sn", "Sn", "Sn", "Rh", "Rh", "Rh", "Rh", "Rh", "Rh", "C", "C", "C", "C", "C", "C", "C", "C", "C", "C", "C", "C", "C", "C", "C", "C", "C", "C", "C", "C", "C", "C", "C", "C", "C", "C", "C", "C", "C", "C", "C", "C", "C", "C", "C", "C", "C", "C", "C", "C", "C", "C", "C", "C", "C", "C", "C", "C", "C", "C", "C", "C", "C", "C", "C", "C", "C", "C", "C", "C", "C", "C", "C", "C", "C", "C", "C", "C", "C", "C", "C", "C", "C", "C", "C", "C", "C", "C", "C", "C", "C", "C", "C", "C", "C", "C", "C", "C", "C", "C", "C", "C", "C", "C", "C", "C", "C", "C", "C", "C", "C", "C", "C", "C", "C", "C", "C", "C", "C", "C", "C", "C", "C", "C", "C", "C", "C", "C", "C", "C", "C", "C", "C", "C", "C", "C", "C", "C", "C", "C", "C", "C", "C", "C", "C", "C", "C", "C", "C", "C", "C", "C", "C", "C", "C", "C", "C", "C", "C", "C", "C", "C", "C", "C", "C", "C", "Rh", "Rh", "Rh", "Rh", "Rh", "Rh", "Sn", "Sn", "Sn", "Sn", "Rh", "Rh", "Rh", "Rh", "Rh", "Rh", "Rh", "Rh", "Sn", "Sn", "Sn", "Sn", "Rh", "Rh", "Rh", "Rh", "Rh", "Rh"], "cartesian_positions_angstrom": [[-0.66, 5.284, -13.098], [-4.814, 7.222, -13.066], [-5.845, 4.774, -12.895], [-2.164, 2.684, -12.871], [1.019, 3.743, -11.771], [-2.616, 6.436, -11.684], [-3.902, 3.781, -10.836], [-1.281, 3.859, -10.734], [-4.265, 8.738, -10.68], [-0.026, 1.348, -10.512], [-0.262, 6.287, -10.447], [-4.902, 6.124, -10.418], [-1.32, 1.276, -8.947], [-6.26, 6.288, -8.929], [-3.413, 6.3, -8.834], [-1.637, 6.297, -8.829], [-3.373, 3.769, -8.823], [-1.759, 3.771, -8.802], [1.866, 3.776, -8.81], [-4.188, 8.818, -8.71], [1.315, 5.055, -8.105], [-6.211, 7.54, -8.095], [-1.337, 2.503, -8.054], [-6.309, 5.068, -8.021], [-1.359, 5.03, -8.011], [-3.701, 5.04, -8.006], [-1.278, 7.547, -8.009], [-3.743, 7.546, -7.988], [-0.013, 5.002, -7.203], [-0.002, 2.539, -7.205], [-5.016, 5.034, -7.156], [-2.546, 2.454, -7.093], [0.003, 0.067, -7.095], [-2.51, 7.614, -7.094], [-5.007, 7.492, -7.097], [-2.525, 5.038, -7.03], [-0.003, 3.766, -6.288], [0.0, 1.292, -6.242], [-5.035, 8.816, -6.238], [-0.006, 6.26, -6.245], [-5.027, 6.277, -6.223], [-5.029, 3.8, -6.221], [-2.517, 6.309, -6.198], [-2.523, 3.757, -6.203], [-1.263, 1.256, -5.352], [1.255, 3.777, -5.364], [-3.781, 8.825, -5.343], [-1.254, 3.764, -5.347], [-1.258, 6.285, -5.332], [-6.293, 6.298, -5.343], [-3.774, 6.297, -5.322], [-3.774, 3.774, -5.325], [1.261, 5.033, -4.46], [1.259, 2.521, -4.459], [-1.258, 2.511, -4.455], [-1.257, 5.029, -4.451], [-6.3, 5.039, -4.45], [-3.779, 7.56, -4.448], [-3.775, 2.514, -4.444], [-3.774, 5.034, -4.441], [-5.036, 7.553, -3.561], [-7.553, 5.036, -3.561], [-2.518, 5.036, -3.561], [-2.518, 7.553, -3.561], [-5.036, 5.036, -3.561], [0.0, 2.518, -3.561], [0.0, 5.036, -3.561], [-2.518, 2.518, -3.561], [-5.036, 8.812, -2.67], [0.0, 1.259, -2.67], [-2.518, 6.294, -2.67], [-5.036, 3.777, -2.67], [-5.036, 6.294, -2.67], [0.0, 3.777, -2.67], [0.0, 6.294, -2.67], [-2.518, 3.777, -2.67], [-3.777, 6.294, -1.78], [-3.777, 8.812, -1.78], [-1.259, 3.777, -1.78], [-1.259, 6.294, -1.78], [-3.777, 3.777, -1.78], [-6.294, 6.294, -1.78], [1.259, 3.777, -1.78], [-1.259, 1.259, -1.78], [-3.777, 7.553, -0.89], [-6.294, 5.036, -0.89], [-1.259, 5.036, -0.89], [-3.777, 2.518, -0.89], [-3.777, 5.036, -0.89], [-6.294, 7.553, -0.89], [1.259, 5.036, -0.89], [-1.259, 2.518, -0.89], [-2.518, 5.036, 0.0], [-2.518, 7.553, 0.0], [0.0, 2.518, 0.0], [0.0, 5.036, 0.0], [-2.518, 2.518, 0.0], [-5.036, 5.036, 0.0], [-5.036, 7.553, 0.0], [-7.553, 5.036, 0.0], [-2.518, 6.294, 0.89], [-5.036, 3.777, 0.89], [0.0, 3.777, 0.89], [0.0, 6.294, 0.89], [-2.518, 3.777, 0.89], [-5.036, 6.294, 0.89], [-5.036, 8.812, 0.89], [0.0, 1.259, 0.89], [-1.259, 3.777, 1.78], [-1.259, 6.294, 1.78], [-6.294, 6.294, 1.78], [1.259, 3.777, 1.78], [-1.259, 1.259, 1.78], [-3.777, 3.777, 1.78], [-3.777, 6.294, 1.78], [-3.777, 8.812, 1.78], [-1.259, 5.036, 2.67], [-1.259, 7.553, 2.67], [-6.294, 7.553, 2.67], [1.259, 5.036, 2.67], [-1.259, 2.518, 2.67], [-3.777, 5.036, 2.67], [-3.777, 7.553, 2.67], [-6.294, 5.036, 2.67], [0.0, 2.518, 3.561], [0.0, 5.036, 3.561], [-5.036, 5.036, 3.561], [-5.036, 7.553, 3.561], [-7.553, 5.036, 3.561], [-2.518, 2.518, 3.561], [-2.518, 5.036, 3.561], [-2.518, 7.553, 3.561], [0.002, 3.776, 4.446], [0.003, 1.254, 4.448], [-0.0, 6.294, 4.446], [-2.522, 3.778, 4.447], [-2.519, 6.298, 4.45], [-5.032, 8.812, 4.457], [-5.04, 3.778, 4.458], [-5.034, 6.294, 4.46], [-1.255, 1.262, 5.323], [-1.262, 3.786, 5.324], [-1.264, 6.288, 5.336], [1.265, 3.768, 5.334], [-3.786, 3.77, 5.337], [-3.77, 6.304, 5.346], [-6.298, 6.287, 5.351], [-3.777, 8.821, 5.365], [-1.253, 2.534, 6.198], [1.267, 5.031, 6.204], [-3.775, 5.037, 6.215], [-1.263, 5.044, 6.237], [-6.292, 7.525, 6.242], [-1.268, 7.524, 6.238], [-3.762, 7.591, 6.279], [-6.301, 5.035, 6.304], [-0.012, 2.594, 7.075], [-2.533, 4.958, 7.092], [-2.509, 2.491, 7.098], [0.014, 5.046, 7.108], [2.472, 5.048, 7.125], [-5.035, 7.507, 7.134], [-4.998, 5.095, 7.132], [-2.498, 7.552, 7.151], [0.195, 6.293, 7.903], [-2.595, 3.745, 7.921], [0.068, 3.778, 7.942], [-4.826, 6.304, 8.001], [-0.306, 1.309, 8.665], [-2.813, 6.245, 8.7], [-5.522, 8.803, 8.667], [-4.534, 3.84, 8.698], [-1.335, 3.752, 9.53], [-5.36, 6.174, 10.002], [-0.146, 6.232, 10.056], [-3.84, 8.558, 10.556], [-3.283, 4.699, 11.224], [0.629, 2.861, 11.313], [-0.435, 0.424, 11.257], [-2.054, 7.061, 11.52], [-1.929, 2.642, 12.395], [-4.64, 7.298, 12.686], [-0.328, 5.002, 12.591], [-5.522, 4.684, 12.761], [-2.904, 5.247, 13.743], [0.45, 2.069, 13.91], [1.986, 4.594, 13.872], [-1.596, 7.616, 14.012], [-5.08, 5.857, 15.082], [-1.096, 3.915, 15.002], [-2.068, 1.336, 15.081], [-3.788, 8.249, 15.223], [-3.755, 3.811, 16.365], [1.235, 3.641, 16.332], [-2.075, 6.112, 16.488], [0.253, 1.019, 16.658]]}}], "notes_on_the_results": {"notes": ["the search could add or remove atoms at the chemical potentials given, as if from a reservoir, and the interface energy includes what that gained; had the two crystals been their only source, with pure elements left over, the same cells would give 4.29 J/m², or less if those elements reacted in turn"]}, "run_times": ["structure search with the learned potential PET-MAD (196 atoms): 1,380 s on 16 vCPUs (AMD EPYC).", "r²SCAN relaxation in our DFT code (196 atoms): 497 s on 16 vCPUs (Intel Xeon).", "r²SCAN single point in our DFT code (196 atoms): 806 s on 16 vCPUs (AMD EPYC)."]}